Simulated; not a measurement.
{"formula": "CdZnSn2As4", "space_group": "I-4", "property": "surface energy and band edges", "of": {"face": "(1 1 0)", "terminations": ["As, with CdSn at 0.09 Å beneath it as cut", "ZnSnAs2, with As at 2.02 Å beneath it as cut"]}, "method": {"name": "r²SCAN+rVV10 on a slab, with HSE06 for the band edges that are marked so", "program": "dft", "known_error": "In our tests on ten faces, ionisation energies were on average 0.4 eV off in HSE06 and 0.8 in r²SCAN, and up to 1.1 and 1.7 too low (MgO), and seven faces' affinities 0.3 and 0.4 eV off on average, and up to 0.9 and 1.2; the surface energy is untested."}, "notes": ["The cut breaks 4.0 Sn–As (2.61 to 2.62 Å), 2.0 Cd–As (2.63 Å) and 2.0 Zn–As (2.47 Å) bonds per nm², for the two new faces together.", "The slab's two sides differ, so its energy and stress are their means, and any pair of numbers is in the order of the terminations.", "The slab is bare and stoichiometric. A learned potential (PET-OMat) chose its cut and starting positions, from which r²SCAN+rVV10 relaxed it, with its middle held. A reconstruction may have been missed.", "The remaining notes are on the crystal's structure and ground state.", "The ground state's two gaps alone don't show whether spin–orbit coupling has inverted the bands."], "caution": "Some of these results are doubtful; see the notes after them.", "values": {"mean_surface_energy_J_per_m2": 0.73, "ionisation_energy_eV": [5.03, 5.11], "electron_affinity_eV": [4.87, 4.95], "ionisation_energy_hse06_eV": [5.17, 5.25], "electron_affinity_hse06_eV": [4.66, 4.74], "mean_tensile_surface_stress_averaged_over_directions_N_per_m": 0.6, "outer_atoms_move_out_from_slab_middle_A": [{"As": 0.06}, {"As": {"least": 0.15, "greatest": 0.44}, "Zn": -0.49, "Sn": -0.47}]}, "structure": {"cell": {"a": 5.968, "c": 11.874}, "sites": [["Cd", "2a", 0, 0, 0], ["Zn", "2c", 0, 0.5, 0.25], ["Sn", "2b", 0, 0, 0.5], ["Sn", "2d", 0, 0.5, 0.75], ["As", "8g", 0.2376, 0.26, 0.3698]], "relaxed_in": "r²SCAN+rVV10", "starting_structure": "a calculated one from the Open Quantum Materials Database", "slab": {"atoms": 40, "thickness_A": 21.1, "surface_cell": {"a": 7.28, "b": 7.28, "gamma": 109.2}}}, "ground_state": {"method": "r²SCAN+rVV10", "program": "dft", "energy_above_hull_meV_per_atom": 6, "magnetic_order": "none"}, "notes_on_the_results": {"notes": ["The values leave out spin–orbit coupling, which takes the crystal's gap from 0.15 to 0.06 eV, and can move both band edges. If it inverts the bands, the real face may have states that cross the gap.", "The remaining notes are on the crystal's structure and ground state.", "In r²SCAN+rVV10, a gap as narrow as this crystal's is often half the real one, or less."]}, "run_times": {"this_property": ["The learned potential PET-OMat, first guess at the structure, which DFT may not use (8 atoms): 11 s on 4 vCPUs (Intel Xeon).", "The learned potential PET-OMat, screening and relaxations of candidate slabs, 4 runs (at most 128 atoms): from 51 s (1 face) to 3.9 min (14 faces) on 16 vCPUs (Intel Xeon), summing to 7.0 min.", "r²SCAN+rVV10 single point, 30 runs: from 18 s (24 atoms, 9 k-points, cell with vacuum) to 5.1 min (64 atoms, 40 k-points, cell with vacuum) on 16 vCPUs (AMD EPYC), summing to 45 min.", "r²SCAN+rVV10 single point, 2 runs (8 atoms): 15 s (128 k-points) and 22 s (140 k-points) on 4 vCPUs (AMD EPYC).", "r²SCAN+rVV10 relaxation in a fixed cell, 9 runs (cell with vacuum): from 45 s (24 atoms, 16 k-points, 4 steps) to 4.6 min (48 atoms, 8 k-points, 17 steps) on 16 vCPUs (AMD EPYC), summing to 19 min.", "r²SCAN+rVV10 single point with band energies, 3 runs (cell with vacuum): from 96 s (40 atoms, 16 k-points, bands at 20 k-points) to 4.7 min (64 atoms, 15 k-points, bands at 22 k-points) on 16 vCPUs (AMD EPYC), summing to 10 min.", "r²SCAN+rVV10 single point with band energies, 2 runs (8 atoms, bands at 1 k-point): 8 s (75 k-points) and 11 s (5×5×5 k-mesh) on 4 vCPUs (AMD EPYC).", "HSE06 single point (8 atoms, 75 k-points): 16 s on 16 vCPUs (AMD EPYC).", "HSE06 single point with band energies (8 atoms, 75 k-points, bands at 3 k-points): 57 s on 16 vCPUs (AMD EPYC).", "HSE06 single point, 2 runs (24 atoms, cell with vacuum): 9.9 min (9 k-points) and 20 min (12 k-points) on 16 vCPUs (AMD EPYC).", "HSE06 single point, 2 runs (48 atoms, 6 k-points, cell with vacuum): 34 min each on 32 vCPUs (AMD EPYC).", "Together these used 66 vCPU-hours.", "These runs were for 5 cuts of its faces together."]}}